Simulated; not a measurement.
{"formula": "InO", "space_group": "I4/mmm", "property": "electronic permittivity and Born charges", "method": {"name": "HSE06 perturbation theory, with the ions held, on the structure from r²SCAN", "program": "dft", "known_error": "In our tests of HSE06 on 19 crystals without moments, the electronic permittivity was typically 2% from the measured one, and at worst 35% too low."}, "notes": ["The indices and the reflectance, at normal incidence, hold well below the gap and above the vibrations, and the polarisability is by Clausius and Mossotti's relation. A single permittivity is a mean over directions, and the single index and the reflectance follow from the mean electronic permittivity. The principal indices are listed lowest first, and the birefringence is their spread.", "Tensors have x along a and y in the plane of a and b, and a Born tensor is that of the atom at its site's listed position, with a row for each direction of the field.", "The structure's stability wasn't tested in HSE06.", "The remaining notes are on the crystal's structure and ground state.", "The gap of an oxide of Zn, Cd, In or tetravalent Sn in r²SCAN is often half the real one."], "caution": "Some of these results are doubtful; see the notes after them.", "structure": {"cell": {"a": 3.914, "c": 9.507}, "sites": [["In", "4e", 0, 0, 0.1458], ["O", "4d", 0, 0.5, 0.25]], "relaxed_in": "r²SCAN", "starting_structure": "a calculated one from the Alexandria database"}, "values": {"electronic_permittivity": 4.78, "refractive_index": 2.19, "principal_refractive_indices": [2.058, 2.058, 2.422], "birefringence": 0.364, "reflectance_below_the_gap": 0.139, "electronic_polarisability_Å3_per_formula_unit": 4.85, "electronic_permittivity_tensor": [[4.24, 0, 0], [0, 4.24, 0], [0, 0, 5.86]], "born_charges_e": [{"site": "In", "mean": 2.59, "tensor": [[2.6, 0, 0], [0, 2.6, 0], [0, 0, 2.57]]}, {"site": "O", "mean": -2.59, "tensor": [[-2.6, 0, 0], [0, -2.6, 0], [0, 0, -2.57]]}]}, "ground_state": {"method": "r²SCAN", "program": "dft", "energy_above_hull_meV_per_atom": 0, "magnetic_order": "none"}, "notes_on_the_results": {"notes": ["Where the gap without exact exchange is narrow or closed, as it is here, HSE06's electronic permittivity can be far off."]}, "run_times": {"this_property": ["HSE06 single point (4 atoms, 128 k-points): 8 s on 16 vCPUs (AMD EPYC).", "HSE06 DFPT permittivity and Born charges with their ground state (4 atoms, 128 k-points, 1,280-point k-mesh for the field's response in a reduced basis, 3×3×3 k-mesh for the exact exchange in that response): 3.6 min on 32 vCPUs (AMD EPYC).", "Together these used 2.0 vCPU-hours."]}}